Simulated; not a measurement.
{"formula": "SrCaAu2Sb2", "space_group": "P-3m1", "property": "Mössbauer parameters", "of": {"nucleus": "121Sb"}, "method": {"name": "r²SCAN+rVV10", "program": "dft", "known_error": "In our tests its isomer shifts missed 16 measured ones by 0.5 mm/s on average, and its quadrupole couplings missed 83 measured ones of various elements, three of them Sb's, by 10% in the median."}, "notes": ["The parameters are for atoms at rest. Velocities are for the γ ray of 37.13 keV. The coupling is eQVzz, for the ground level's tabulated quadrupole moment Q of −543 mb (Stone, IAEA, INDC(NDS)-0833, 2021).", "The isomer shift is against InSb, from the density at the nucleus by a straight line that is fitted to the measured shifts of 16 sites. In our tests that line put InSb itself at +0.47 mm/s, and not at zero. How well it ranks similar crystals hasn't been tested.", "Spin–orbit coupling is left out, which can move the gradients at and beside Au and Sb. In our tests it moved some heavy elements' by next to nothing, and Bi's in Bi₂Se₃ by over half."], "values": {"sites": {"Sb": {"isomer_shift_mm_per_s": 1.47, "quadrupole_coupling_mm_per_s": 9.11, "Vzz_1e21_V_per_m2": -20.8, "asymmetry": 0, "Vzz_axis": "along c"}}}, "structure": {"cell": {"a": 4.665, "c": 8.383}, "sites": [["Sr", "1a", 0, 0, 0], ["Ca", "1b", 0, 0, 0.5], ["Au", "2d", "1/3", "2/3", 0.2746], ["Sb", "2d", "1/3", "2/3", 0.7451]], "relaxed_in": "r²SCAN+rVV10", "starting_structure": "a calculated one from the Open Quantum Materials Database"}, "ground_state": {"method": "r²SCAN+rVV10", "program": "dft", "energy_above_hull_meV_per_atom": 2, "magnetic_order": "none"}, "notes_on_the_results": {"notes": ["By Löwdin's projections, Sb's valence shell holds 1.57 s and 4.02 p electrons, of which the p orbital along the axis of Vzz holds 1.49 electrons, and the two across it 1.27 each on average. These counts move charge from anions to cations, so they compare only between sites with like neighbours, and to about 0.03 electron. In our tests such counts followed large changes of a gradient, but not always those of about 10%. In a few test crystals an s electron was worth about −19 mm/s of shift, and a p electron +1."]}, "run_times": {"this_property": ["r²SCAN+rVV10 single point with electric field gradients, 2 runs (6 atoms): 10 s (1,536 k-points) and 13 s (3,000 k-points) on 16 vCPUs (AMD EPYC).", "r²SCAN+rVV10 single point (6 atoms, 648 k-points): 21 s on 4 vCPUs (AMD EPYC).", "Together these used 7.5 vCPU-minutes."]}}